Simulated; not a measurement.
{"formula": "La3CoGa3Sn2", "space_group": "P-62m", "property": "electric field gradients and quadrupole couplings", "method": {"name": "r²SCAN", "program": "dft", "known_error": "In our tests on 74 crystals, none a known magnet or with a U, 83 quadrupole couplings lay typically 10% from the measured ones, but small ones can be far off, and in four salts with nearly degenerate d orbitals Fe's Mössbauer splittings were mostly 1.6 to 3 times too large."}, "notes": ["The gradients are for atoms at rest. Vzz is the tensor's principal value of largest size. A coupling is the size of eQVzz/h, for the isotope's tabulated quadrupole moment Q (Stone, IAEA, INDC(NDS)-0833, 2021).", "Spin–orbit coupling is left out, which can move the gradients at and beside Sn. In our tests it moved some heavy elements' by next to nothing, and Bi's in Bi₂Se₃ by over half.", "The gradients are those of the magnetic state, whose order, uneven filling of the orbitals or slight distortion can give a site a gradient or an asymmetry that the structure's symmetry forbids. Where it makes a site's atoms differ, the largest is given. An NQR line leaves out the hyperfine field of that order, which would split it.", "The remaining notes are on the crystal's structure and ground state.", "r²SCAN puts the magnetic metals Cr, Fe and Co too low in energy beside many of their compounds, so one that has been made can seem unstable, most of all where that element is among its competing phases.", "r²SCAN can give a metal moments that are too large, or that the real one lacks, and can choose the wrong order."], "caution": "Some of these results are doubtful; see the notes after them.", "values": {"sites": {"La": {"Vzz_1e21_V_per_m2": 4.9, "asymmetry": 0.91, "isotope": "139La", "quadrupole_coupling_size_MHz": 24.4, "highest_NQR_line_MHz": 4.76}, "Co": {"Vzz_1e21_V_per_m2": 5.49, "asymmetry": 0.0, "isotope": "59Co", "quadrupole_coupling_size_MHz": 55.8, "highest_NQR_line_MHz": 12.0}, "Ga": {"Vzz_1e21_V_per_m2": -7.66, "asymmetry": 0.42, "Vzz_axis": "along c", "isotope": "69Ga", "quadrupole_coupling_size_MHz": 31.7, "highest_NQR_line_MHz": 16.3}, "Sn": {"Vzz_1e21_V_per_m2": -21.7, "asymmetry": 0.0}}}, "structure": {"cell": {"a": 7.531, "c": 4.491}, "sites": [["La", "3f", 0.3742, 0, 0], ["Co", "1a", 0, 0, 0], ["Ga", "3g", 0.7893, 0, 0.5], ["Sn", "2d", "1/3", "2/3", 0.5]], "relaxed_in": "r²SCAN", "starting_structure": "a guess, made by putting other elements into a known structure and scaling its cell"}, "ground_state": {"method": "r²SCAN", "program": "dft", "energy_above_hull_meV_per_atom": 136, "magnetic_order": "ferromagnetic"}, "notes_on_the_results": {"notes": ["By Löwdin's projections, Ga's p orbital along the axis of Vzz holds 0.87 electrons, and the two across it 0.65 each on average. These counts move charge from anions to cations, so they compare only between sites with like neighbours, and to about 0.03 electron. In our tests such counts followed large changes of a gradient, but not always those of about 10%.", "At La, Co and Sn, a coarser mesh of k-points may change the gradient by up to a quarter, or by 0.04 × 10²¹ V/m² where it is small.", "Where the asymmetry is near 1, Vzz's sign and axis say little."]}, "run_times": {"this_property": ["r²SCAN single point with electric field gradients, 2 runs (9 atoms, spin-polarised): 73 s (1,134 k-points) and 2.0 min (2,178 k-points) on 16 vCPUs (AMD EPYC).", "r²SCAN single point (9 atoms, 528 k-points, spin-polarised): 2.8 min on 4 vCPUs (AMD EPYC).", "Together these used 63 vCPU-minutes."]}}